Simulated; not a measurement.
{"formula": "CH3NH3F", "space_group": "R3m", "property": "refractive index and optical absorption", "method": {"name": "r²SCAN+rVV10 by independent particles, moved to HSE06's gap, without excitons, local fields, phonons or spin–orbit coupling", "program": "dft", "known_error": "In our tests on three crystals of molecules or rare-gas atoms the refractive index was 6 to 9% too high, partly because their relaxed cells are denser than the measured ones."}, "notes": ["The onsets rest on HSE06's gap, which is too narrow in such crystals, and leave out excitons, which lower a real edge and so take back much of that error, or reverse it. In our two tests, that gap lay 0.3 and 0.4 eV above the measured edge of absorption.", "Coordinates of k are in the reciprocal axes of the conventional cell.", "The remaining notes are on the crystal's structure and ground state.", "In a crystal of molecules, the gap in r²SCAN+rVV10 was typically 35 to 45% narrower than by G₀W₀ in our tests."], "caution": "The crystal's structure or ground state is in some doubt; see the notes after the results.", "values": {"refractive_index_at_long_wavelengths": 1.42, "electronic_permittivity": 2.02, "refractive_index_at_589_nm": 1.43, "refractive_index_at_589_nm_by_polarisation": {"across c": 1.43, "along c": 1.42}, "birefringence_at_long_wavelengths": 0.015, "birefringence_at_589_nm": 0.015, "abbe_number": 91, "onset_of_direct_absorption_at_1_per_μm_eV": 8.46, "onset_above_band_gap_eV": 0.43, "onset_of_direct_absorption_at_10_per_μm_eV": 9.07, "direct_absorption_at_589_nm_per_μm": 0, "efficiency_of_an_ideal_solar_cell_0.5_μm_thick_by_direct_absorption_percent": 0.0}, "structure": {"cell": {"a": 4.421, "c": 12.953}, "sites": [["C", "3a", 0, 0, 0], ["H", "9b", 0.1291, 0.8709, 0.141], ["H", "9b", 0.1995, 0.8005, 0.638], ["N", "3a", 0, 0, 0.1143], ["F", "3a", 0, 0, 0.5013]], "relaxed_in": "r²SCAN+rVV10", "starting_structure": "a calculated one from the Open Quantum Materials Database"}, "ground_state": {"method": "r²SCAN+rVV10", "program": "dft", "energy_above_hull_meV_per_atom": 72, "magnetic_order": "none"}, "notes_on_the_results": {"notes": ["Every transition is moved up by 1.42 eV, which makes the least direct gap 8.46 eV, as in HSE06. The band gap in HSE06 is 8.03 eV, and without phonons nothing is absorbed between the two.", "The transition across r²SCAN+rVV10's least direct gap, at a point near k = (0.03, 0, 0.91), is weak: its Kane energy 2|p|²/m is 0.53 eV, as a mean over polarisations (0.80 across c and 0.00 along c). The first transition at that point whose mean Kane energy is 1 eV or more lies 2.29 eV higher.", "Some polarisation reaches 1 per μm at 8.46 eV, and at 8.64 eV all of them do, a spread of 0.17 eV. By axis, it is first reached at 8.46 eV across c and 8.64 eV along c.", "The remaining notes are on the crystal's structure and ground state.", "Learned potentials relaxed some other structures of this formula and put them higher, and DFT didn't calculate them, so one may still be lower."]}, "run_times": {"this_property": ["HSE06 single point with band energies (9 atoms, 108 k-points, bands at 3 k-points): 7 s on 16 vCPUs (Intel Xeon).", "r²SCAN+rVV10 single point with independent-particle optics (9 atoms, 245 k-points, 34 bands, k·p interpolation between the k-points): 20 s on 4 vCPUs (Intel Xeon).", "r²SCAN+rVV10 single point with independent-particle optics (9 atoms, 245 k-points, 1 k-point for the optics, 17 empty bands): 17 s on 4 vCPUs (Intel Xeon).", "Together these used 4.3 vCPU-minutes."]}}